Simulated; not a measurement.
{"formula": "BaCuSb", "space_group": "I4_1md", "property": "Bader charges", "method": {"name": "r²SCAN+rVV10, with Bader's analysis of the density", "program": "our DFT code", "known_error": "In our tests on over 100 crystals, our DFT code's and VASP's mean charges of an element differed by 0.01 e in the median, and by about 0.3 e at most, in perchlorates, where our DFT code's match a calculation with all the electrons."}, "notes": ["A Bader charge is not an oxidation state: in a salt it's usually smaller, and in an alloy it also counts how the atoms share the space.", "Our own script averages the atoms' charges, and gives any maximum of the density on a bond between two like atoms of a non-metal or metalloid to those atoms.", "The values leave out spin–orbit coupling."], "caution": "The crystal's structure or ground state is in some doubt; see the notes after the results.", "values": {"mean_charges_e": {"Ba": 1.28, "Cu": -0.21, "Sb": -1.06}, "mean_basin_volumes_Å3": {"Ba": 27.7, "Cu": 21.0, "Sb": 36.7}}, "structure": {"cell": {"a": 4.653, "c": 15.781}, "sites": [["Ba", "4a", 0, 0, 0], ["Cu", "4a", 0, 0, 0.4142], ["Sb", "4a", 0, 0, 0.582]], "relaxed_in": "r²SCAN+rVV10", "starting_structure": "a calculated one from the Alexandria database"}, "ground_state": {"method": "r²SCAN+rVV10", "program": "our DFT code", "energy_above_hull_meV_per_atom": 40, "magnetic_order": "none"}, "notes_on_the_results": {"notes": ["The remaining notes are on the crystal's structure and ground state.", "The crystal lies 40 meV per atom above another structure of this formula, one from the Materials Project in space group P6_3/mmc.", "In r²SCAN+rVV10, a gap as narrow as this crystal's is often half the real one, or less."]}, "run_times": {"this_property": ["Our DFT code, r²SCAN+rVV10 single point with Bader charges (6 atoms, 243 k-points): 25 s on 4 vCPUs (Intel Xeon)."]}}